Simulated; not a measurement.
{"formula": "Bi2Se2S", "space_group": "Immm", "property": "spin–orbit splittings at the band edges", "method": {"name": "r²SCAN with spin–orbit coupling", "program": "dft", "known_error": "In our tests on 11 semiconductors with no atom heavier than tellurium, r²SCAN's split-off energies were typically 5% under the measured ones (in Carrier and Wei, arXiv:cond-mat/0403409), while its gaps are usually too narrow, and its spin splittings have had only one test against measurement (Sakano et al., arXiv:1205.3005)."}, "notes": ["The bands, and so the gap, were made self-consistent with spin–orbit coupling, with no atom moved.", "The remaining notes are on the crystal's structure and ground state.", "Without spin–orbit coupling, the gap in r²SCAN+rVV10 of a compound of Pb, Bi or Po can be far wider than the real one, as it is in PbTe and Bi₂Te₃.", "With spin–orbit coupling a gap in r²SCAN+rVV10 is usually too narrow, so it needn't be nearer the real one than the gap without."], "structure": {"cell": {"a": 4.053, "b": 5.861, "c": 12.232}, "sites": [["Bi", "4i", 0, 0, 0.1607], ["Se", "4j", 0.5, 0, 0.3312], ["S", "2b", 0, 0.5, 0.5]], "relaxed_in": "r²SCAN+rVV10", "starting_structure": "a calculated one from the Open Quantum Materials Database"}, "values": {"r²SCAN_gap_without_the_coupling_eV": 0.63, "r²SCAN_gap_with_the_coupling_eV": 0.0}, "ground_state": {"method": "r²SCAN+rVV10", "program": "dft", "energy_above_hull_meV_per_atom": 77, "magnetic_order": "none"}, "notes_on_the_results": {"notes": ["With the coupling any gap is under 0.05 eV in this functional, so there are no band edges to tell of.", "HSE06 with the coupling keeps a gap, of 0.10 eV.", "The remaining notes are on the crystal's structure and ground state.", "The crystal's relaxation began in space group Pnnm with 10 atoms in the primitive cell, and ended within 0.03 Å of the higher symmetry of space group Immm.", "The crystal lies 77 meV per atom above another structure of this formula, one built by analogy with a form of Bi₂Te₂S, in space group R-3m."]}, "run_times": {"this_property": ["r²SCAN single point, 2 runs (5 atoms): 7 s (64 k-points) and 9 s (243 k-points) on 4 vCPUs (AMD EPYC).", "r²SCAN single point with band energies, 5 runs (5 atoms, 64 k-points): from 6 s (bands at 17 k-points) to 10 s (bands at 93 k-points) on 4 vCPUs (AMD EPYC), summing to 38 s.", "r²SCAN+SOC single point with band energies (5 atoms, 64 k-points, with a search for the band edges over many further k-points): 15 s on 16 vCPUs (AMD EPYC).", "Together these used 7.6 vCPU-minutes."]}}